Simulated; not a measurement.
{"formula": "ZrO2", "space_group": "Pbca", "property": "point defect", "of": {"defect": "Al on Zr's site"}, "method": {"name": "HSE06 supercell at one k-point, with the atoms held where r²SCAN left them after a search in PBEsol, and corrected for its size", "program": "VASP 6.6.1, with our DFT code for the band gap and the permittivities, and pydefect 0.10.1 for the correction"}, "notes": ["Charges from +3 to −1 were calculated, in a supercell of 96 atoms whose images lie 10.5 Å apart. There, at one mean-value k-point, away from Γ, VASP relaxed 16 defect structures with PBEsol, and then, with r²SCAN, the best at each charge that the defect held. A relaxation stops, often at its first step in the second functional, once it is predicted to gain under 4 meV more in the first or 8 meV in the second, and that gain is counted. One that runs out of steps may have up to 50 meV left. The size correction (after Kumagai and Oba) uses a static permittivity of 22 to 28 by axis.", "This Al has no valence electron left to give once the defect's charge is −1, so at +1 the further holes are on the host's atoms. Only the nearest neighbours are listed, so longer bonds may be left out.", "The remaining notes are on the crystal's structure and ground state.", "The gap in r²SCAN is typically 20 to 30% too narrow, by our tests."], "caution": "Some of these results are doubtful; see the notes after them.", "values": {"host_band_gap_eV": 5.38, "stable_charges": [2, 1, -1], "transition_levels": [{"charges": "+2/+1", "above_valence_band_eV": 0.96, "below_conduction_band_eV": 4.42}, {"charges": "+1/-1", "above_valence_band_eV": 1.56, "below_conduction_band_eV": 3.82}]}, "structure": {"cell": {"a": 5.099, "b": 10.092, "c": 5.27}, "sites": [["Zr", "8c", 0.247, 0.1156, 0.0342], ["O", "8c", 0.0021, 0.0222, 0.7388], ["O", "8c", 0.1277, 0.7104, 0.3742]], "relaxed_in": "r²SCAN", "starting_structure": "a calculated one from the Materials Project"}, "ground_state": {"method": "r²SCAN", "program": "our DFT code", "energy_above_hull_meV_per_atom": 13, "magnetic_order": "none"}, "notes_on_the_results": {"notes": ["VASP then ran HSE06 on four of the defect's structures and on the perfect cell, with the atoms held. Those are the states that were stable in r²SCAN or might become so, and the hybrid hasn't tested any other charge. The valence-band top is the perfect cell's highest level, moved by r²SCAN's step from its k-point to the true top, and the gap of 5.4 eV is HSE06's by our DFT code.", "As the Fermi level rises through the gap, the defect's charge goes from +2 to +1, then −1. (+2/+1) lies 0.96 eV above the valence-band top and 4.42 eV below the conduction-band bottom. (+1/−1) lies 1.56 eV above the valence-band top and 3.82 eV below the conduction-band bottom. It takes more than one electron at once (negative U), and there the charge 0 lies 0.64 eV higher.", "Counting from the valence-band top, the study from r²SCAN's energies, in the same gap, has (+2/+1) at 1.03 eV; (+1/−1) at 1.40 eV.", "At a charge of −1, it has 5 O at 1.88 to 2.09 Å, where Zr had 7 O at 2.05 to 2.23 Å (of which 2 O are now 2.39 to 2.60 Å away), and lies 0.3 Å off the site. At a charge of +1, it has 5 O at 1.86 to 1.91 Å, where Zr had 7 O at 2.05 to 2.23 Å (of which 2 O are now 2.51 to 2.85 Å away), and lies 0.6 Å off the site, and one O atom has moved 1.2 Å towards the defect's site, and two O have formed a bond of 1.50 Å. At a charge of +2, with one unpaired electron and 87% of the atoms' spin on two O, it has 5 O at 1.84 to 1.89 Å, where Zr had 7 O at 2.05 to 2.23 Å (of which 2 O are now 2.53 to 3.18 Å away), and lies 0.6 Å off the site, and one O atom has moved 1.3 Å towards the defect's site, and two O have formed a bond of 1.50 Å.", "At a charge of +1, HSE06 leaves a force of 0.8 eV/Å, net of any in the perfect cell, on an atom, so that state might gain up to some tenths of an eV by relaxing.", "HSE06 often makes so wide a gap too narrow, by a few tenths of an eV or, in the widest, by over 2 eV, so levels may lie further from one edge or both than is given, and one just inside the true gap may be missed.", "The remaining notes are on the crystal's structure and ground state.", "The crystal lies 13 meV per atom above another structure of this formula, a measured one (COD 2300296) in space group P2_1/c."], "on_the_method": {"known_error": "Only two deep acceptors' levels were checked, which were 0.06 and 0.13 eV deeper than measured."}}, "run_times": {"this_property": ["Our DFT code, r²SCAN single point (24 atoms, 48 k-points): 15 s on 4 vCPUs (AMD EPYC).", "Our DFT code, HSE06 single point with band energies (24 atoms, 18 k-points, bands at 3 k-points): 66 s on 16 vCPUs (AMD EPYC).", "Our DFT code, r²SCAN single point with band energies (24 atoms, 64 k-points, bands at 4 k-points): 18 s on 4 vCPUs (AMD EPYC).", "Our DFT code, r²SCAN DFPT Γ-point phonons, permittivity and Born charges with their ground state (24 atoms, 48 k-points, further k-points of its own for the field's response): 71 s on 16 vCPUs (AMD EPYC).", "pydefect, finite-size charge corrections, 20 runs: 2 to 3 s each on 4 vCPUs (AMD EPYC), summing to 42 s.", "Its runs, timed or not, include those on the perfect crystal, and the semilocal search for the defect's structures."]}}